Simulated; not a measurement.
{"formula": "Sr2AgZn", "space_group": "Fm-3m", "property": "optical response and colour of a metal", "method": {"name": "r²SCAN", "program": "dft", "known_error": "In our tests on 21 metals, its reflectance near 633 nm missed the measured one by 4 percentage points in the median, but by 19 to 28 in copper, TiN and AuAl₂, and in an earlier test by 38 in VN."}, "notes": ["The spectrum is that of independent particles, without local fields or spin–orbit coupling. The free electrons' damping isn't calculated, but taken as 0.1 eV. The transitions between bands are smeared by 0.1 eV, and their lifetimes, which would smooth peaks and dips, are left out.", "A reflectance is a flat surface's at normal incidence, and the colour is that of its mirror reflection in daylight. They and ε are means over polarisations. The film is free-standing and has that mean ε, and the sunlight is AM1.5G. The sphere is far smaller than the wavelength, and a value for a range is a mean over photon energy. The dip is the lowest clear local minimum from 390 to 750 nm, and its place is only rough.", "r²SCAN puts the filled d bands of Ag too high, so any transitions from them begin too low, in a true metal by some tenths of an eV.", "The lowest plasmon is taken as the first energy at which ε₁ rises through zero with an ε₂ under 2, or under 5 if that zero is sharp. The strongest peak of energy loss can lie far higher."], "caution": "The crystal's structure or ground state is in some doubt; see the notes after the results.", "values": {"unscreened_plasma_energy_of_free_electrons_eV": 5.15, "lowest_plasmon_eV": 6.93, "interband_onset_eV": null, "reflectance_percent": {"450 nm": 48, "550 nm": 35, "633 nm": 51, "650 nm": 56}, "permittivity_at_633_nm": {"ε1": -3.3, "ε2": 4.6}, "dip_in_reflectance": {"wavelength_nm": 560, "reflectance_percent": 34}, "interband_ε2": {"0.5 eV": 41, "0.75 eV": 21, "1 eV": 8.7, "1.25 eV": 5.4, "1.5 eV": 4.7, "2 eV": 4.4, "3 eV": 7.1, "5 eV": 4.3}, "plasmonic_quality_−ε1/ε2_at_633_nm": 0.72, "colour_CIELAB": {"L*": 69, "a*": 13, "b*": -10, "C*": 16}, "sunlight_absorbed_by_an_opaque_piece_percent": 34, "daylight_through_a_10_nm_film_percent": 54, "absorption_of_a_small_sphere_in_water_um2_per_um3": {"400 to 700 nm": 35, "700 to 1350 nm": 8.7}, "mean_interband_ε2_from_800_to_2500_nm": 14}, "structure": {"cell": {"a": 7.786}, "sites": [["Sr", "8c", 0.25, 0.25, 0.25], ["Ag", "4a", 0, 0, 0], ["Zn", "4b", 0.5, 0.5, 0.5]], "relaxed_in": "r²SCAN", "starting_structure": "a calculated one from the Alexandria database"}, "ground_state": {"method": "r²SCAN", "program": "dft", "energy_above_hull_meV_per_atom": 65, "magnetic_order": "none"}, "notes_on_the_results": {"notes": ["The mean ε₁ first rises through zero at 2.24 eV, but with an ε₂ of 6.4 that is too damped to count as a plasmon. The lowest zero that is sharp, or has little loss, is the plasmon at 6.93 eV.", "Up to 8 eV, the mean ε₂ of the transitions between bands has local peaks of 9.4 at 2.6 eV, 5.5 at 4.8 eV and 2.3 at 7.6 eV. It is already over 1 at 0.3 eV, the lowest energy that is looked at, so no onset is given. A clear window, in which it stays under 1 just above the plasmon, is looked for only where the plasmon lies under 5 eV.", "Between 0.5 and 5 eV, a small sphere of it in water absorbs with its most prominent peak at 3.72 eV, where its cross-section for each volume is 111 μm² per μm³ and ε is −2.1 + 2.9i. The sphere's plasmon needs ε₁ near −3.5 and a small ε₂.", "The remaining notes are on the crystal's structure and ground state.", "Another structure of this formula, one from OQMD in space group Amm2, lies 61 meV per atom below the crystal."]}, "run_times": {"this_property": ["r²SCAN single point with independent-particle optics (4 atoms, 8×8×8 k-mesh, 70 bands, k·p interpolation between the k-points): 12 s on 4 vCPUs (AMD EPYC)."]}}